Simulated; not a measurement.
{"step": "Si3H8* → SiH3SiHSiH3* + H*", "covered_by": "Si*, 21 in the cell, or 16.9 a nm²", "face": "tetragonal MoSi₂(112)", "about": "Part of a network of reactions for the thermal atomic layer deposition of MoSi2 on itself. The slab was cut from the crystal at rev-vdW-DF2's lattice (a = 3.215, c = 7.867 Å), and is 8.3 Å thick, with its lowest 57% of atoms held and Si outermost. In rev-vdW-DF2 it had the lowest surface energy of 19 endings of 9 low-index faces that aren't polar, each in its smallest cell, at chemical potentials midway between those of the film's equilibria with its two neighbouring solids. In rev-vdW-DF2's tests of this slab with Cl, CO and an adatom, a finer k-mesh than the energies' moved an energy of adsorption by up to 0.02 eV (1.8%), a wider cell (where the site was the same) by 0.03 eV (2.3%), and more held layers by 0.09 eV (7.4%), where the percentages are of those energies' mean size. Its outer atoms shift off their symmetric places, in patterns that lie within 0.02 eV a cell of one another. The film is taken to be this form of the crystal, though it may grow in another, or be amorphous.", "method": "Plane-wave PAW DFT in our DFT code. rev-vdW-DF2 made the structures and vibrations, from starts that learned potentials proposed, and r²SCAN+rVV10, optB88-vdW and RPBE are single points on those structures. optB88-vdW is close kin to rev-vdW-DF2, so their agreement shows little. RPBE has no dispersion, so it binds large fragments too weakly, to the slab and to each other. A star marks what is adsorbed. Energies are electronic, with no zero-point energy unless they say so. PET-MAD ran with D3 dispersion. The slab is Mo24Si60, with its lowest 48 atoms held, in a cell of 1.24 nm² by 30 Å, with a dipole correction. Its k-mesh is 2×2 shifted for structures and 3×3 for energies, which are extrapolated from a Gaussian smearing of 0.2 eV. Each energy had a search for lower electronic states. rev-vdW-DF2's also tested for a magnet, and the other methods have spin only where it found one. In a bond or a structure the slab's atoms are marked (s) and the layer's (l), and z is from the slab's highest atom under the layer alone. Atoms count as bonded within 1.22 times the sum of their covalent radii plus 0.1 Å, and hollows of different stacking aren't told apart. Wavenumbers are with the slab held still, so by the reduced mass the stretch of a bond to one of its atoms is too low, by up to about half where that atom is much the lighter. The layer is held still too, so the stretch of a heavy atom's bond to one of its light atoms can be several times too low. The layer serves as the surface. Its atoms stay near their places in the lowest arrangement found in which all touch the slab, and none of the slab's moves by over about 1.8 Å. Each energy is taken against that layer alone. Whatever the equation names is added to the whole layer. Whether such a layer would form, or last at a process's temperature, isn't tested here. Each reactant and product is at its lowest found, in a cell of its own with the whole layer. But Si3H8* was sought by landing the free molecule, so a lower form may lie behind a barrier. A path may pass through such a form, and the values still count from the given one.", "the_layer_alone_in_rev-vdW-DF2": {"copies_by_their_bonds": {"Si to 1 Si": 10, "Si to 1 Mo and 2 Si": 5, "Si to 1 Mo and 3 Si": 2, "no bond to the slab": 2, "Si to 1 Mo and 1 Si": 1, "Si to 1 Mo and 4 Si": 1}, "contacts_of_bonding_length_between_copies": {"Si–Si": 33}, "it_rebuilds_the_face": "It moves atoms of the slab by up to about 1.6 Å."}, "search": "The learned potential PET-MAD began 18 scans and 40 guesses with the bonds half made, and refined the lowest. DFT tried 2 of its lowest paths, and a lower one may exist. Moves between sites are taken to be faster than the step.", "known_errors": ["Against 15 barriers of small molecules on Ru, Rh, Ir and NiAl, derived from measurements (three are those of functionals that match molecular beams, one of them RPBE), the mean absolute error was 0.41 eV (46% of the mean size) in rev-vdW-DF2, 0.50 (55%) in r²SCAN+rVV10, 0.35 (39%) in optB88-vdW and 0.16 (18%) in RPBE. On average rev-vdW-DF2 put the 7 from the gas 0.56 eV (77%) too low, the 5 splittings on the surface 0.29 eV (31%) too low and the 3 recombinations 0.28 eV (22%) too high. In rev-vdW-DF2, 29 differences between them of over 0.2 eV (0.87 on average) were 58% off, and 86% had the right sign. So rev-vdW-DF2 missed our pass mark (0.2 eV and 25%, with differences under 50% off and 85% right in sign). RPBE met it. Trends between faces are barely tested. No measured case had a halogen, a precursor or a large ligand, or was on Mo or a silicide.", "That check is of clean faces. Among spectators only two values were checked, water's binding among O on Ru and CO's barrier to burning among O on Rh (with 0.44 of a layer, against the measured 0.5), and the mean absolute error was 0.18 eV (20% of the mean size) in rev-vdW-DF2, 0.33 (37%) in r²SCAN+rVV10, 0.18 (21%) in optB88-vdW and 0.27 (30%) in RPBE. These are too few for a pass.", "A lower arrangement may exist. A fragment that is no step's reactant has seldom had such a start.", "Of 161 random states and tops on covered faces, a search twice as long from another seed found one lower by over 0.1 eV for 29 (18%), by 1.12 eV at most, and only a higher one for 25. It found one for 1 of the 2 that had none.", "In 14 random cases with no spin in the narrower cells, VASP's r²SCAN+rVV10 gave the saddles' heights over their two ends within 0.008 eV of this program's on average (1.0% of their mean size), and 0.04 eV at worst."], "outcome": "The top is a saddle that was converged on DFT's forces, with a negative curvature along its mode. DFT relaxations from its two sides gave the structures before and after it. Those could stop at 0.05 eV/Å, so either may be a shelf and no true minimum.", "top_above_the_reactants_eV": {"covered": {"rev-vdW-DF2": 0.37, "r²SCAN+rVV10": 0.44, "optB88-vdW": 0.41, "RPBE": 0.55, "range": "0.18 eV, 41% of their mean size (0.07 eV without RPBE)"}, "clean": {"rev-vdW-DF2": 0.38, "r²SCAN+rVV10": 0.33, "optB88-vdW": 0.46, "RPBE": 0.43}}, "top_above_the_free_molecule_eV": {"covered": {"rev-vdW-DF2": -0.27, "r²SCAN+rVV10": -0.19, "optB88-vdW": -0.32, "RPBE": 0.96, "range": "1.28 eV, 294% of their mean size (0.13 eV without RPBE)", "signs": "differ, but only by RPBE's"}, "clean": {"rev-vdW-DF2": -0.16, "r²SCAN+rVV10": -0.19, "optB88-vdW": -0.18, "RPBE": 0.7}}, "top_above_the_products_eV": {"covered": {"rev-vdW-DF2": 1.75, "r²SCAN+rVV10": 2.04, "optB88-vdW": 1.78, "RPBE": 1.81, "range": "0.29 eV, 16% of their mean size (0.29 eV without RPBE)"}, "clean": {"rev-vdW-DF2": 1.6, "r²SCAN+rVV10": 1.71, "optB88-vdW": 1.67, "RPBE": 1.65}}, "reaction_energy_eV": {"covered": {"rev-vdW-DF2": -1.37, "r²SCAN+rVV10": -1.6, "optB88-vdW": -1.37, "RPBE": -1.26, "range": "0.34 eV, 24% of their mean size (0.23 eV without RPBE)", "signs": "agree"}, "clean": {"rev-vdW-DF2": -1.22, "r²SCAN+rVV10": -1.37, "optB88-vdW": -1.2, "RPBE": -1.22}}, "rise_of_the_top_from_the_clean_face_eV": {"rev-vdW-DF2": -0.11, "r²SCAN+rVV10": 0.0, "optB88-vdW": -0.14, "RPBE": 0.26, "range": "0.40 eV, 314% of their mean size (0.14 eV without RPBE)", "signs": "differ, but only by RPBE's"}, "rates": {"about": "By transition-state theory, at kT/h over the highest in free energy of the top and the two sides, with no tunnelling, diffusion or count of equivalent paths. Where two fragments meet, a constant is per site, and is to be multiplied by both coverages. The adsorbate's atoms vibrate harmonically on a rigid slab, with imaginary modes and those under 50 cm⁻¹ raised to that, which understates the entropy of what is loosely bound. They leave out the layer's own vibrations and the entropy of its arrangements.", "°C": [200, 300, 400], "forward": {"rev-vdW-DF2_zero_point_change_to_the_top_eV": -0.06, "rev-vdW-DF2_prefactor_over_the_top_at_300_°C_per_s": "3.5e+11", "log10_rate_constant_per_s": {"rev-vdW-DF2": [8.2, 8.8, 9.2], "r²SCAN+rVV10": [7.4, 8.1, 8.6], "optB88-vdW": [7.7, 8.4, 8.9], "RPBE": [6.3, 7.2, 7.9], "range": [1.9, 1.6, 1.3], "range_without_RPBE": [0.8, 0.7, 0.6]}}, "backward": {"rev-vdW-DF2_zero_point_change_to_the_top_eV": -0.06, "rev-vdW-DF2_prefactor_over_the_top_at_300_°C_per_s": "2.3e+12", "log10_rate_constant_per_s": {"rev-vdW-DF2": [-5.7, -2.5, -0.3], "r²SCAN+rVV10": [-8.8, -5.1, -2.5], "optB88-vdW": [-6.0, -2.8, -0.5], "RPBE": [-6.3, -3.0, -0.7], "range": [3.1, 2.6, 2.2], "range_without_RPBE": [3.1, 2.6, 2.2]}}, "from_the_gas": {"about": "Of an ideal gas that is trapped at every collision, and then either leaves or takes this step, on 15 sites a nm².", "collisions_per_site_and_s_at_10_Pa": [8400.0, 7600.0, 7000.0], "log10_chance_per_collision": {"rev-vdW-DF2": [-2.2, -2.6, -2.9], "r²SCAN+rVV10": [-3.0, -3.3, -3.5], "optB88-vdW": [-1.6, -2.1, -2.5], "RPBE": [-15.3, -13.4, -12.1], "range": [13.7, 11.3, 9.6], "range_without_RPBE": [1.4, 1.2, 1.0]}}}, "in_rev-vdW-DF2": {"apart": {"Si3H8*": "no bond to the slab", "H*": "H to 1 Si", "SiH3SiHSiH3*": "Si to 1 Si"}, "along_the_path": {"before": {"eV_against_the_top_on_the_structures_mesh": -0.36, "parting_Si5–H6_Å": 1.5, "bonded": "no bond to the slab"}, "top": {"eV_against_the_top_on_the_structures_mesh": 0.0, "parting_Si5–H6_Å": 1.65, "bonded": "Si to 1 Si; H to 1 Si"}, "after": {"eV_against_the_top_on_the_structures_mesh": -0.72, "parting_Si5–H6_Å": 2.32, "bonded": "Si to 1 Si; H to 1 Si"}}, "at_the_top": {"bonds_to_the_slab_Å": {"Si5–Si(l)": [2.75], "H6–Si(l)": [1.7]}, "own_bonds_Å": {"Si1–H2": 1.5, "Si1–H3": 1.5, "Si1–H4": 1.5, "Si1–Si5": 2.36, "Si5–H6": 1.65, "Si5–H7": 1.53, "Si5–Si8": 2.35, "Si8–H9": 1.5, "Si8–H10": 1.5, "Si8–H11": 1.5}, "bader_charge_e": -0.3, "bader_charges_e": {"Si1": 1.96, "Si5": 0.93, "Si8": 1.95}, "work_function_eV": {"the_layer_alone": 4.62, "with_it": 4.66}, "wavenumbers_cm-1": "36i 49 72 94 101 105 135 161 215 346 419 432 454 480 498 520 568 699 755 813 835 875 893 898 906 1464 1932 2102 2110 2113 2127 2136 2140", "structure_Å": "Si1 0.00 0.00 4.78; H2 1.22 0.87 4.84; H3 -0.60 -0.05 6.15; H4 -0.96 0.65 3.82; Si5 0.78 -2.13 4.13; H6 1.85 -2.36 2.90; H7 2.01 -2.19 5.05; Si8 -0.28 -4.08 4.93; H9 -0.56 -3.92 6.39; H10 -1.55 -4.43 4.22; H11 0.68 -5.22 4.75; Si(l) -0.88 -2.18 1.93; Si(l) 2.95 -2.96 1.74"}}, "notes": ["Si3H8* is taken as it lands from the gas, with no full bond from its Si to the slab. A form with one may be much lower, and may be the one in which it lands on another face.", "The two faces' tops are bound in unlike ways, so their difference includes a change of path.", "In RPBE the reactant lies above the free molecule at this structure, so barriers and rates from that state mean little there."], "doubts": ["Some of these results are doubtful; see the notes after them."], "notes_on_the_results": {"doubts": ["Si3H8* moves distant atoms of the slab or the layer by up to 0.57 Å, so its energy may include a change of the face itself.", "H* moves distant atoms of the slab or the layer by up to 0.57 Å, so its energy may include a change of the face itself.", "SiH3SiHSiH3* moves distant atoms of the slab or the layer by up to 0.57 Å, so its energy may include a change of the face itself.", "The top moves distant atoms of the slab or the layer by up to 0.54 Å, so its energy may include a change of the face itself.", "The top is taken against the reactant's rearranged layer too."]}, "run_times": ["a search for a fragment's layers with the learned potential PET-MAD (113 atoms): 2,237 s on 16 vCPUs (AMD EPYC).", "anneals by molecular dynamics, and relaxations with a learned potential, and not DFT (105 atoms): 147 s on one shared H100.", "relaxations with a learned potential, and not DFT (105 atoms): 1 s on one shared H100.", "rev-vdW-DF2 relaxation of a slab in our DFT code, 5 runs (105 atoms): 83 to 294 s each on 16 vCPUs (AMD EPYC, Intel Xeon).", "rev-vdW-DF2 single point on a slab in our DFT code, with a search for lower electronic states, 6 runs (105 to 116 atoms): 37 to 846 s each on 16 vCPUs (AMD EPYC, Intel Xeon).", "a search for a fragment's poses with the learned potential PET-MAD (116 atoms): 909 s on 16 vCPUs (AMD EPYC).", "a search for a step's saddles with the learned potential PET-MAD (116 atoms): 2,162 s on 16 vCPUs (Intel Xeon).", "rev-vdW-DF2 search for a saddle and its ends in our DFT code, with the learned potential PET-MAD choosing the steps (116 atoms): 812 s on 16 vCPUs (AMD EPYC).", "r²SCAN+rVV10 single point on a slab in our DFT code, with a search for lower electronic states, 3 runs (105 to 116 atoms): 167 to 308 s each on 16 vCPUs (AMD EPYC, Intel Xeon).", "optB88-vdW single point on a slab in our DFT code, with a search for lower electronic states, 3 runs (105 to 116 atoms): 40 to 87 s each on 16 vCPUs (AMD EPYC, Intel Xeon).", "RPBE single point on a slab in our DFT code, with a search for lower electronic states, 3 runs (105 to 116 atoms): 42 to 124 s each on 16 vCPUs (AMD EPYC, Intel Xeon).", "rev-vdW-DF2 force constants of an adsorbate by finite differences in our DFT code, 2 runs (116 atoms): 500 to 1,330 s each on 16 vCPUs (AMD EPYC, Intel Xeon)."]}